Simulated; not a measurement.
{"formula": "LaAuTeS", "space_group": "Pbcm", "property": "Bader charges", "method": {"name": "r²SCAN+rVV10, with Bader's analysis of the density", "program": "our DFT code", "known_error": "In our tests on over 100 crystals, our DFT code's and VASP's mean charges of an element differed by 0.01 e in the median, and by about 0.3 e at most, in perchlorates, where our DFT code's match a calculation with all the electrons."}, "notes": ["A Bader charge is not an oxidation state: in a salt it's usually smaller, and in an alloy it also counts how the atoms share the space.", "Our own script averages the atoms' charges, and gives any maximum of the density on a bond between two like atoms of a non-metal or metalloid to those atoms.", "The values leave out spin–orbit coupling.", "The remaining notes are on the crystal's structure and ground state.", "Without spin–orbit coupling, a narrow gap in r²SCAN+rVV10 of a compound of Sb, Te, Hg or Tl can be too wide as well as too narrow."], "values": {"mean_charges_e": {"La": 1.85, "Au": -0.32, "Te": -0.38, "S": -1.15}, "mean_basin_volumes_Å3": {"La": 21.6, "Au": 23.8, "Te": 29.3, "S": 25.8}}, "structure": {"cell": {"a": 6.515, "b": 7.714, "c": 7.998}, "sites": [["La", "4d", 0.1516, 0.0316, 0.25], ["Au", "4c", 0.5287, 0.25, 0], ["Te", "4d", 0.3616, 0.4264, 0.25], ["S", "4c", 0.9213, 0.25, 0]], "relaxed_in": "r²SCAN+rVV10", "starting_structure": "a calculated one from the Open Quantum Materials Database"}, "ground_state": {"method": "r²SCAN+rVV10", "program": "our DFT code", "energy_above_hull_meV_per_atom": 59, "magnetic_order": "none"}, "notes_on_the_results": {"notes": ["The remaining notes are on the crystal's structure and ground state.", "The crystal's relaxation began in space group P2_1/c with 16 atoms in the primitive cell, and ended within 0.03 Å of the higher symmetry of space group Pbcm."]}, "run_times": {"this_property": ["Our DFT code, r²SCAN+rVV10 single point with Bader charges (16 atoms, 96 k-points): 20 s on 16 vCPUs (AMD EPYC)."]}}